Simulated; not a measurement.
{"formula": "Y2Ti2O7", "space_group": "Fd-3m", "property": "core-level shift in X-ray photoemission", "of": {"line": "Y 3d", "reference": "yttrium, in space group 194"}, "method": {"name": "r²SCAN without spin–orbit coupling, with a core electron taken out of one atom in a supercell of 88 atoms, and the valence electrons relaxed (ΔSCF). Our own script subtracts the reference crystal's result", "program": "VASP 6.6.1, with our DFT code and pydefect 0.10.1 for a charged supercell's images", "known_error": "In our tests on 16 lines of oxides with a gap, 11 shifts were 0.4 to 1.5 eV above the measured ones, by 1.1 on average, and the others, which were Ti's and those of the narrow-gap Bi₂O₂Se, were up to 0.8 below them."}, "notes": ["The hole leaves the supercell charged. The screening part includes a correction of +0.38 eV for its periodic images, with the electrons' permittivity of 5.4 that our DFT code gives in r²SCAN.", "Counted from the valence band's top, as the known error's measurements of such crystals are too, a shift tells as much of that top as of the atom's charge. Counted from the Fermi level, as most spectra are, the line would lie higher by up to that top's real distance from the conduction band. The top is r²SCAN's, whose error differs between kinds of state, so a small shift between two crystals with unlike tops may be the functional's.", "A positive shift is a higher binding energy than the reference's. The initial-state part is from the level's depth in the ground state, and the screening part is positive where the hole is screened less well than in the reference. Satellites, vibrations and surfaces are left out.", "The level's depth is from the crystal's own cell, and the screening part from two runs of the supercell with the same settings, with the hole and without. There the hole's atom is a species of its own, and the others may have softer PAW files.", "The reference was calculated at its measured structure.", "The remaining notes are on the crystal's structure and ground state.", "A real form can lie above another if it is made at high pressure or temperature. DFT can also misrank two forms, as r²SCAN puts rutile above anatase, and hcp Co above bcc.", "In a wide-gap oxide of Ti, V, Nb, Ta, Mo or W, the gap in r²SCAN is typically 0 to 15% below the measured edge of absorption, by our tests."], "structure": {"origin_choice": 2, "cell": {"a": 10.095}, "sites": [["Y", "16c", 0, 0, 0], ["Ti", "16d", 0.5, 0.5, 0.5], ["O", "8a", 0.125, 0.125, 0.125], ["O", "48f", 0.4204, 0.125, 0.125]], "relaxed_in": "r²SCAN", "starting_structure": "a measured one from the Crystallography Open Database"}, "values": {"binding_energy_from_the_valence_band_top_eV": 155.36, "binding_energy_shift_eV": -0.44, "initial_state_part_eV": -2.63, "screening_part_eV": 2.2, "counted_from": "the valence band's top", "reference_counted_from": "the Fermi level"}, "ground_state": {"method": "r²SCAN", "program": "our DFT code", "energy_above_hull_meV_per_atom": 9, "magnetic_order": "none"}, "notes_on_the_results": {"notes": ["The remaining notes are on the crystal's structure and ground state.", "The crystal lies 9 meV per atom above another structure of this formula, one built by analogy with a form of Nd₂Ti₂O₇, in space group P2_1."]}, "run_times": {"this_property": ["Our DFT code, r²SCAN DFPT permittivity and Born charges with their ground state (22 atoms, 4×4×4 k-mesh, 4×4×4 k-mesh for the density and further k-points of its own for the field's response): 13 s on 16 vCPUs (Intel Xeon).", "pydefect, image-charge correction: 2 s on 4 vCPUs (AMD EPYC).", "Its runs, timed or not, include those on its reference."]}}